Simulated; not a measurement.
{"formula": "Ba2YSbO6", "space_group": "Fm-3m", "property": "large polarons", "method": {"name": "r²SCAN, by Fröhlich's model and Feynman's solution of it, from the band masses, the Born charges and the vibrations at Γ", "program": "dft", "known_error": "In our tests on six simple semiconductors and halides, the electrons' coupling lay within 20% of the value that follows from measurements in five (listed by Devreese, arXiv:cond-mat/0004497) and was half of it in CuCl (whose measured phonon we took from memory), and holes, edges of d or f bands and compounds of Pb, Bi or Po weren't tested."}, "notes": ["Spin–orbit coupling is left out. Where the edge is made of the p, d or f levels of Sb, it can change a mass severalfold, and the other values change with the mass.", "Masses are in electron masses, at the polar phonons' energy from each band edge, and α is the Fröhlich coupling. The model leaves out short-range forces, which can trap a carrier whatever its α.", "The remaining notes are on the crystal's structure and ground state.", "The gap in r²SCAN is typically 20 to 30% too narrow, by our tests."], "caution": "Some of these results are doubtful; see the notes after them.", "structure": {"cell": {"a": 8.434}, "sites": [["Ba", "8c", 0.25, 0.25, 0.25], ["Y", "4a", 0, 0, 0], ["Sb", "4b", 0.5, 0.5, 0.5], ["O", "24e", 0.2639, 0, 0]], "relaxed_in": "r²SCAN", "starting_structure": "a calculated one from the Materials Project"}, "values": {"electron_frohlich_coupling": 2.19, "electron_polaron_binding_meV": 125, "electron_polaron_mass_m_e": 0.66, "hole_frohlich_coupling": 4.76, "hole_polaron_binding_meV": 283, "hole_polaron_mass_m_e": 8.2, "mean_longitudinal_polar_phonon_meV": 56}, "ground_state": {"method": "r²SCAN", "program": "dft", "energy_above_hull_meV_per_atom": 0, "magnetic_order": "none"}, "notes_on_the_results": {"notes": ["ε∞ is 3.95 and ε₀ is 21.7, and 1/ε∞ − 1/ε₀, as a mean over directions, is 0.207. The longitudinal polar modes that screen most lie between 18 and 89 meV. One mean stands for them only roughly.", "Electrons, at Γ: the conductivity mass is 0.43, and α uses ⟨√m⟩² = 0.43. Summed over the polar modes, α is 2.19, and with a mean phonon of 56 meV the length √(ħ/2mω) is 12.6 Å. The polaron is bound by 125 meV, and its mass is 0.66.", "Holes, at Γ: the conductivity mass is 2.0, and α uses ⟨√m⟩² = 2.0, over 3 bands. Summed over the polar modes, α is 4.76, and with a mean phonon of 56 meV the length √(ħ/2mω) is 5.8 Å. The polaron is bound by 283 meV, and its mass is 8.2. The bands' mixing, which is left out, would make the polaron heavier. By direction and band, the masses run from about 0.96 to 16 or more, so one mass stands for them only roughly. So heavy a carrier, with so short a length, may really be a small polaron, which this model doesn't describe.", "The lowest vibration at Γ, at 26 cm⁻¹, is too near zero to tell whether the crystal would distort."]}, "run_times": {"this_property": ["r²SCAN DFPT Γ-point phonons, permittivity and Born charges with their ground state (10 atoms, 4×4×4 k-mesh, 4×4×4 k-mesh for the density and further k-points of its own for the field's response): 40 s on 4 vCPUs (AMD EPYC).", "r²SCAN single point with band energies, 3 runs (10 atoms, 4×4×4 k-mesh): from 6 s (bands at 9 k-points) to 10 s (bands at 49 k-points) on 4 vCPUs (AMD EPYC), summing to 22 s.", "Together these used 4.1 vCPU-minutes."]}}